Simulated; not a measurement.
{"formula": "Y2Fe3Ru", "space_group": "P6_3/mmc", "property": "magnetic ground state among collinear orders", "method": {"name": "r²SCAN", "program": "dft", "known_error": "On metals of V to Ni other than oxides and halides in our tests, it told rightly whether a magnet has a net moment or is an antiferromagnet in 82 of 96, made strong magnets' net moments 14% too large on average, and gave moments to 13 of 22 that have no magnetic order. Its competing phases and elements may have used any of our builds. Put on one zero, their energies agreed within 0.13 meV per atom in nine of ten, but about one magnetic run in fifty ended in another state."}, "notes": ["The moments are spins alone, and a site's is that within a sphere whose radius is about 0.4 of its atom's shortest bond.", "Moments that are too large can reverse the polarisation's sign, as they do in iron.", "r²SCAN puts the magnetic metals Cr, Fe and Co too low in energy beside many of their compounds, so one that has been made can seem unstable, most of all where that element is among its competing phases.", "In our tests r²SCAN made most magnetic metals' net moments too large, a few by over half. A weak moment can be several times too large, and even a large one may not be real."], "caution": "Some of these results are doubtful; see the notes after them.", "structure": {"cell": {"a": 5.205, "c": 8.761}, "sites": [["Y", "4f", "1/3", "2/3", 0.0635], ["Fe", "6h", 0.8347, 0.6694, 0.25], ["Ru", "2a", 0, 0, 0]], "relaxed_in": "r²SCAN", "starting_structure": "a calculated one from the Alexandria database"}, "values": {"magnetic_order": "ferromagnetic", "kind_of_order_is_decided_in_this_method": true, "net_moment_μB_per_formula_unit": 6.87, "magnetisation_T": 0.78, "site_moments_μB": {"Y": -0.4, "Fe": 2.78, "Ru": 0.63}, "spin_polarisation_at_fermi_level_percent": -42, "list_of_orders": [{"order": "parallel spins", "energy_meV_per_magnetic_atom": 0}, {"order": "spins opposed in none of the Fe–Fe pairs at 2.58 Å, none at 2.62 Å and half at 4.63 Å", "energy_meV_per_magnetic_atom": 25}, {"order": "spins opposed in none of the Fe–Fe pairs at 2.58 Å, none at 2.62 Å and all at 4.63 Å", "energy_meV_per_magnetic_atom": 42}, {"order": "spins opposed in 2/3 of the Fe–Fe pairs at 2.58 Å, none at 2.62 Å and 1/3 at 4.63 Å", "energy_meV_per_magnetic_atom": 91}]}, "ground_state": {"method": "r²SCAN", "program": "dft", "energy_above_hull_meV_per_atom": 77}, "notes_on_the_results": {"notes": ["By their coarse meshes of k-points, the list's energies can be several meV off.", "The polarisation is averaged over about 0.1 eV, and is negative since it favours the minority spin.", "The opposed moments on Y are too small to count in the order's name, and over 0.5 μB they would make it ferrimagnetic.", "This is the lowest state found from 11 collinear starts. The list's distances and energies, per Fe, are from rougher runs with fewer k-points, on the structure relaxed from parallel spins. With the two compared states relaxed and with the full k-points, the best other state lies 23 meV per Fe higher. The list leaves out further states, from +102 up."]}}